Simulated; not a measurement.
{"formula": "Pd6Sn2P", "space_group": "P-62m", "property": "relaxed structure and formation energy", "method": {"name": "r²SCAN", "program": "dft", "known_error": "On alloys and other crystals with few anions or none in our tests, it missed measured formation enthalpies by 0.05 eV per atom and volumes by 1.5% on average. Its competing phases and elements may have used any of our builds. Put on one zero, their energies agreed within 0.13 meV per atom in nine of ten, but about one magnetic run in fifty ended in another state."}, "notes": ["A learned potential took the relaxation's first steps, and DFT finished it. No distortion of lower symmetry was looked for, except any that an order of spins or orbitals brings, so the crystal may be unstable against one.", "The values with spin–orbit coupling rest on a further run, with no atom moved. All the others leave it out.", "The hull is built from a list of measured and predicted phases of these elements, in the same method. Most of those were relaxed by a learned potential and then loosely by DFT, which in a few left the potential's cell as it was.", "In our tests the cohesive energies of 22 transition metals missed by 0.4 eV per atom on average, and a compound carries its elements' errors in proportion.", "The states at the Fermi level are averaged over about 0.1 eV.", "A label such as Pd1 counts that element's sites, in the structure's order.", "Our list of phases has no other structure of this formula, so none was compared.", "r²SCAN puts grey tin, the reference for Sn, about 0.1 eV per atom too far below white tin, the metal (against the real difference in Mehl et al., arXiv:2010.07168). So a metal's formation energy can be about 0.1 eV too high for each Sn atom, as our fit to measured intermetallics also finds, with a wide scatter. That changes its energy above the hull only where elemental Sn is a competing phase."], "structure": {"cell": {"a": 6.979, "c": 3.43}, "sites": [["Pd", "3f", 0.2453, 0, 0], ["Pd", "3g", 0.6153, 0, 0.5], ["Sn", "2c", "1/3", "2/3", 0], ["P", "1b", 0, 0, 0.5]], "relaxed_in": "r²SCAN", "before_relaxation": {"source": "a calculated one from the Alexandria database", "space_group": "P-62m", "cell": {"a": 7.038, "c": 3.45}, "sites": [["Pd", "3f", 0.2448, 0, 0], ["Pd", "3g", 0.6155, 0, 0.5], ["Sn", "2c", "1/3", "2/3", 0], ["P", "1b", 0, 0, 0.5]]}}, "values": {"formation_energy_eV_per_atom": -0.537, "energy_above_hull_meV_per_atom": 4, "cohesive_energy_eV_per_atom": 4.37, "band_gap_eV": 0.0, "states_at_fermi_level_per_eV_per_atom": 0.19, "unenhanced_sommerfeld_coefficient_mJ_per_K2_per_mol_of_atoms": 0.44, "density_g_per_cm3": 10.41, "volume_Å3_per_atom": 16.07, "magnetic_order": "none", "formation_energy_with_spin_orbit_eV_per_atom": -0.532, "band_gap_with_spin_orbit_eV": 0.0, "states_at_fermi_level_with_spin_orbit_per_eV_per_atom": 0.18, "dimensions_of_bonding": 3, "is_polar": false, "nearest_neighbours_Å": {"Pd–P": 2.42, "Pd–Sn": 2.69}, "neighbours": {"Pd1": "2 P at 2.42 Å (90° apart), 2 Sn at 2.69 Å and 8 Pd (4 at 2.91, 2 at 2.96 and 2 at 3.10 Å)", "Pd2": "1 P at 2.68 Å, 4 Sn at 2.77 Å and 6 Pd (4 at 2.91 and 2 at 3.10 Å)", "Sn": "9 Pd (3 at 2.69 and 6 at 2.77 Å)", "P": "9 Pd (6 at 2.42 and 3 at 2.68 Å) [PPd₉ tricapped trigonal prism]"}, "shortest_distances_of_other_pairs_Å": {"Sn–Sn": 3.43}, "lowest_mixture_of_other_formulas": [{"formula": "Pd5SnP", "space_group": "P4/mmm", "share_of_atoms": 0.778, "formation_energy_eV_per_atom": -0.552, "structure_is_from": "the Materials Project"}, {"formula": "PdSn", "space_group": "Pnma", "share_of_atoms": 0.222, "formation_energy_eV_per_atom": -0.503, "structure_is_from": "the Materials Project"}], "energy_above_that_mixture_meV_per_atom": 4}, "notes_on_the_results": {"notes": ["The formation energy is relative to fcc Pd (ferromagnetic in r²SCAN, unlike the real metal; the moments lower that metal by about 10 meV per Pd atom), grey Sn and black P (measured enthalpies usually start from red P or else from white P, which lies higher).", "The relaxed crystal is itself among the listed phases, one from Alexandria.", "No lower state came from starting with parallel spins."]}, "run_times": {"relaxation_and_ground_state": ["The learned potential PET-MAD, first guess at the structure, which DFT may not use (9 atoms): 14 s on 4 vCPUs (AMD EPYC).", "r²SCAN single point, 5 runs (9 atoms): from 9 s (250 k-points, light settings) to 24 s (686 k-points) on 4 vCPUs (AMD EPYC), summing to 86 s.", "r²SCAN relaxation (9 atoms, 297 k-points, 4 steps): 23 s on 4 vCPUs (AMD EPYC).", "r²SCAN relaxation (9 atoms, 686 k-points, 5 steps): 14 s on 16 vCPUs (AMD EPYC).", "r²SCAN single point with band energies (9 atoms, 432 k-points, bands at 158 k-points): 12 s on 16 vCPUs (AMD EPYC).", "r²SCAN single point with density of states (9 atoms, 225 k-points, 1,800-point k-mesh for the density of states): 28 s on 4 vCPUs (AMD EPYC).", "r²SCAN+SOC single point with density of states (9 atoms, 225 k-points, 1,800-point k-mesh for the density of states): 26 s on 16 vCPUs (AMD EPYC).", "Together these used 24 vCPU-minutes."]}}